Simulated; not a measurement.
{"formula": "MnCo3", "space_group": "Fm-3m", "property": "Bader charges", "method": {"name": "r²SCAN, with Bader's analysis of the density", "program": "our DFT code", "known_error": "In our tests on over 100 crystals, our DFT code's and VASP's mean charges of an element differed by 0.01 e in the median, and by about 0.3 e at most, in perchlorates, where our DFT code's match a calculation with all the electrons."}, "notes": ["Sites are numbered by element in the order of the structure's list, and are given only where an element's atoms differ by 0.05 e or more.", "A Bader charge is not an oxidation state: in a salt it's usually smaller, and in an alloy it also counts how the atoms share the space.", "Our own script averages the atoms' charges, and gives any maximum of the density on a bond between two like atoms of a non-metal or metalloid to those atoms.", "Electrons between the atoms, as in an electride, count as an atom's unless the density has a maximum there.", "The remaining notes are on the crystal's structure and ground state.", "r²SCAN puts the magnetic metals Cr, Fe and Co too low in energy beside many of their compounds, so one that has been made can seem unstable, most of all where that element is among its competing phases.", "r²SCAN can give a metal moments that are too large, or that the real one lacks, and can choose the wrong order."], "structure": {"cell": {"a": 5.69}, "sites": [["Mn", "4a", 0, 0, 0], ["Co", "4b", 0.5, 0.5, 0.5], ["Co", "8c", 0.25, 0.25, 0.25]], "relaxed_in": "r²SCAN", "starting_structure": "a calculated one from the Alexandria database"}, "values": {"mean_charges_e": {"Mn": 0.47, "Co": -0.16}, "charges_of_unlike_sites_e": {"Co1": -0.04, "Co2": -0.21}, "mean_basin_volumes_Å3": {"Mn": 10.6, "Co": 11.8}}, "ground_state": {"method": "r²SCAN", "program": "our DFT code", "energy_above_hull_meV_per_atom": 18, "magnetic_order": "ferromagnetic"}, "run_times": {"this_property": ["Our DFT code, r²SCAN single point with Bader charges (4 atoms, 17×17×17 k-mesh, spin-polarised): 56 s on 4 vCPUs (Intel Xeon)."]}}